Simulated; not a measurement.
{"formula": "Zr2NiPdAg2In2", "space_group": "P-4m2", "property": "plasma frequency and Fermi velocity", "method": {"name": "r²SCAN", "program": "The DFT code and BoltzTraP2 26.3.1", "known_error": "In our tests on 28 metals, its plasma frequencies missed the measured ones by 13% in the median and were mostly too high, most of all in the magnets Fe and FeSn, at 1.7 and 2.6 times the measured."}, "notes": ["BoltzTraP2 interpolated the bands from 144 irreducible k-points. The sums over the Fermi surface are at 300 K, without spin–orbit coupling. The plasma frequency is Drude's, unscreened. All electrons are taken to have one mean free path λ, which isn't calculated. Correlations that make electrons heavier are left out."], "structure": {"cell": {"a": 4.636, "c": 6.669}, "sites": [["Zr", "2g", 0, 0.5, 0.241], ["Ni", "1a", 0, 0, 0], ["Pd", "1c", 0.5, 0.5, 0.5], ["Ag", "1b", 0.5, 0.5, 0], ["Ag", "1d", 0, 0, 0.5], ["In", "2g", 0, 0.5, 0.7552]], "relaxed_in": "r²SCAN", "starting_structure": "a calculated one from the Open Quantum Materials Database"}, "values": {"plasma_frequency_eV": 3.56, "rms_fermi_velocity_1e5_m_per_s": 4.86, "resistivity_times_mean_free_path_1e-16_ohm_m2": 19.4, "lowest_plasma_frequency_eV": 3.44, "highest_plasma_frequency_eV": 3.63, "resistivity_times_mean_free_path_along_best_axis_1e-16_ohm_m2": 18.7, "resistivity_times_mean_free_path_along_worst_axis_1e-16_ohm_m2": 20.7}, "ground_state": {"method": "r²SCAN", "program": "dft", "energy_above_hull_meV_per_atom": 77, "magnetic_order": "none"}, "notes_on_the_results": {"notes": ["The plasma frequency is 3.63 eV in the ab plane and 3.44 along c, with a root mean square of 3.56. On their own k-mesh, these sums have 0.37 states per eV and atom at the Fermi level.", "The resistivity times λ is 18.7 × 10⁻¹⁶ Ω m² in the ab plane and 20.7 along c, with a harmonic mean of 19.4."]}, "run_times": {"this_property": ["r²SCAN single point with band energies, 2 runs (8 atoms, 294 k-points): 21 s (bands at 60 k-points) and 37 s (bands at 144 k-points) on 4 vCPUs (AMD EPYC).", "r²SCAN single point with band energies (8 atoms, 294 k-points, bands at 320 k-points): 20 s on 16 vCPUs (AMD EPYC).", "BoltzTraP2, band interpolation and Boltzmann transport, 2 runs (8 atoms, 6 bands): 5 s (60 irreducible k-points) and 6 s (144 irreducible k-points) on 4 vCPUs (AMD EPYC).", "Together these used 9.9 vCPU-minutes."]}}